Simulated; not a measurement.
{"formula": "Cu2IrGa", "space_group": "F-43m", "property": "relaxed structure and formation energy", "method": {"name": "r²SCAN", "program": "dft", "known_error": "On alloys and other crystals with few anions or none in our tests, it missed measured formation enthalpies by 0.05 eV per atom and volumes by 1.5% on average. Its competing phases and elements may have used any of our builds. Put on one zero, their energies agreed within 0.13 meV per atom in nine of ten, but about one magnetic run in fifty ended in another state."}, "notes": ["A learned potential took the relaxation's first steps, and DFT finished it. No distortion of lower symmetry was looked for, except any that an order of spins or orbitals brings, so the crystal may be unstable against one.", "The values with spin–orbit coupling rest on a further run, with no atom moved. All the others leave it out.", "The hull is built from a list of measured and predicted phases of these elements, in the same method. Most of those were relaxed by a learned potential and then loosely by DFT, which in a few left the potential's cell as it was.", "In our tests the cohesive energies of 22 transition metals missed by 0.4 eV per atom on average, and a compound carries its elements' errors in proportion.", "The states at the Fermi level are averaged over about 0.1 eV.", "A label such as Cu1 counts that element's sites, in the structure's order.", "The formation energy is relative to fcc Cu, fcc Ir and α-Ga."], "caution": "Some of these results are doubtful; see the notes after them.", "values": {"formation_energy_eV_per_atom": -0.164, "energy_above_hull_meV_per_atom": 64, "cohesive_energy_eV_per_atom": 4.6, "band_gap_eV": 0.0, "states_at_fermi_level_per_eV_per_atom": 0.35, "unenhanced_sommerfeld_coefficient_mJ_per_K2_per_mol_of_atoms": 0.83, "density_g_per_cm3": 12.55, "volume_Å3_per_atom": 12.87, "magnetic_order": "none", "formation_energy_with_spin_orbit_eV_per_atom": -0.156, "band_gap_with_spin_orbit_eV": 0.0, "states_at_fermi_level_with_spin_orbit_per_eV_per_atom": 0.36, "dimensions_of_bonding": 3, "is_polar": false, "nearest_neighbours_Å": {"Cu–Cu": 2.56, "Cu–Ga": 2.56, "Cu–Ir": 2.56}, "neighbours": {"Cu1": "4 Cu at 2.56 Å, 4 Ga at 2.56 Å and 6 Ir at 2.95 Å", "Cu2": "4 Ir at 2.56 Å, 4 Cu at 2.56 Å and 6 Ga at 2.95 Å", "Ir": "10 Cu (4 at 2.56 and 6 at 2.95 Å) and 4 Ga at 2.56 Å", "Ga": "10 Cu (4 at 2.56 and 6 at 2.95 Å) and 4 Ir at 2.56 Å"}, "lowest_mixture_of_other_formulas": [{"formula": "Cu", "share_of_atoms": 0.467}, {"formula": "Ir6CuGa5", "space_group": "Cmmm", "share_of_atoms": 0.4, "formation_energy_eV_per_atom": -0.396, "structure_is_by_analogy": true}, {"formula": "Ir3Ga5", "space_group": "P-4n2", "share_of_atoms": 0.133, "formation_energy_eV_per_atom": -0.517, "structure_is_from": "the Materials Project"}], "energy_above_that_mixture_meV_per_atom": 64}, "structure": {"cell": {"a": 5.905}, "sites": [["Cu", "4a", 0, 0, 0], ["Cu", "4c", 0.25, 0.25, 0.25], ["Ir", "4b", 0.5, 0.5, 0.5], ["Ga", "4d", 0.75, 0.75, 0.75]], "relaxed_in": "r²SCAN", "before_relaxation": {"source": "a calculated one from the Open Quantum Materials Database", "space_group": "F-43m", "cell": {"a": 5.962}, "sites": [["Cu", "4a", 0, 0, 0], ["Cu", "4c", 0.25, 0.25, 0.25], ["Ir", "4b", 0.5, 0.5, 0.5], ["Ga", "4d", 0.75, 0.75, 0.75]]}}, "notes_on_the_results": {"notes": ["In a separate calculation of its elastic constants at 0 K, a strain lowered the structure's energy, so it came out mechanically unstable. These values are for it undistorted.", "Another structure of this formula, one from Alexandria in space group P4/mmm, lies 49 meV per atom below the crystal. That structure has a formation energy of −0.212 eV per atom and 12.8 Å³ per atom, and is listed with 4 atoms in its primitive cell. On its own mesh of k-points, that structure's gap is zero in r²SCAN.", "No lower state came from starting with parallel or opposed spins."]}, "run_times": {"relaxation_and_ground_state": ["The learned potential PET-MAD, first guess at the structure, which DFT may not use (4 atoms): 11 s on 4 vCPUs (AMD EPYC).", "r²SCAN single point, 8 runs: from 5 s (4 atoms, 9×9×9 k-mesh, light settings) to 29 s (8 atoms, 432 k-points, spin-polarised, light settings) on 4 vCPUs (AMD EPYC), summing to 88 s.", "r²SCAN relaxation, 2 runs (4 atoms, 5 steps): 7 s (9×9×9 k-mesh) and 20 s (16×16×16 k-mesh) on 4 vCPUs (AMD EPYC).", "r²SCAN single point with band energies (4 atoms, 1,024 k-points, bands at 145 k-points): 11 s on 4 vCPUs (AMD EPYC).", "r²SCAN single point with density of states (4 atoms, 14×14×14 k-mesh): 6 s on 4 vCPUs (AMD EPYC).", "r²SCAN+SOC single point with density of states (4 atoms, 14×14×14 k-mesh): 10 s on 16 vCPUs (AMD EPYC).", "Together these used 12 vCPU-minutes."]}}